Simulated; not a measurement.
{"formula": "RbZn2(BO3)Cl2", "space_group": "R32", "property": "point defect", "of": {"defect": "Cl vacancy"}, "method": {"name": "HSE06 supercell at one k-point, with the atoms held where r²SCAN left them after a search in PBEsol, and corrected for its size", "program": "VASP 6.6.1, with our DFT code for the band gap and the permittivities, and pydefect 0.10.1 for the correction", "known_error": "Seven anion vacancies' levels were 0.5 eV from measured ones on average."}, "notes": ["Charges from +1 to −1 were calculated, in a supercell of 54 atoms whose images lie 9.9 Å apart. There, at one mean-value k-point, away from Γ, VASP relaxed five defect structures with PBEsol, and then, with r²SCAN, the best at each charge that the defect held. A relaxation stops, often at its first step in the second functional, once it is predicted to gain under 4 meV more in the first or 8 meV in the second, and that gain is counted. One that runs out of steps may have up to 50 meV left. The size correction (after Kumagai and Oba) uses a static permittivity of 4.5 to 5.2 by axis.", "The remaining notes are on the crystal's structure and ground state.", "The gap in r²SCAN is typically 20 to 30% too narrow, by our tests."], "caution": "Some of these results are doubtful; see the notes after them.", "structure": {"cell": {"a": 4.972, "c": 27.379}, "sites": [["Rb", "3a", 0, 0, 0], ["Zn", "6c", 0, 0, 0.1926], ["B", "3b", 0, 0, 0.5], ["O", "9e", 0.7236, 0, 0.5], ["Cl", "6c", 0, 0, 0.275]], "relaxed_in": "r²SCAN", "starting_structure": "a calculated one from the Open Quantum Materials Database"}, "values": {"host_band_gap_eV": 5.61, "stable_charges": [1, 0, -1], "transition_levels": [{"charges": "+1/0", "above_valence_band_eV": 4.13, "below_conduction_band_eV": 1.48}, {"charges": "0/-1", "above_valence_band_eV": 4.63, "below_conduction_band_eV": 0.97}]}, "ground_state": {"method": "r²SCAN", "program": "our DFT code", "energy_above_hull_meV_per_atom": 0, "magnetic_order": "none"}, "notes_on_the_results": {"notes": ["VASP then ran HSE06 on three of the defect's structures and on the perfect cell, with the atoms held. Those are the states that were stable in r²SCAN or might become so, and the hybrid hasn't tested any other charge. The valence-band top is the perfect cell's highest level, moved by r²SCAN's step from its k-point to the true top, and the gap of 5.6 eV is HSE06's by our DFT code.", "As the Fermi level rises through the gap, the defect's charge goes from +1 to 0, then −1. (+1/0) lies 4.13 eV above the valence-band top and 1.48 eV below the conduction-band bottom. (0/−1) lies 4.63 eV above the valence-band top and 0.97 eV below the conduction-band bottom.", "Counting from the valence-band top, the study from r²SCAN's energies, in the same gap, has (+1/0) at 3.99 eV; (0/−1) at 4.60 eV.", "At a charge of +1, its nearest Zn (at first 2.26 Å away) moves about 0.65 Å outwards. At a charge of 0, with one unpaired electron and 61% of the atoms' spin on one Zn, its nearest Zn (at first 2.26 Å away) moves about 0.3 Å inwards. At a charge of −1, its nearest Zn (at first 2.26 Å away) moves about 0.75 Å inwards.", "HSE06 often makes so wide a gap too narrow, by a few tenths of an eV or, in the widest, by over 2 eV, so levels may lie further from one edge or both than is given, and one just inside the true gap may be missed."]}, "run_times": {"this_property": ["Our DFT code, r²SCAN single point (9 atoms, 49 k-points): 8 s on 4 vCPUs (AMD EPYC).", "Our DFT code, HSE06 single point with band energies (9 atoms, 32 k-points, bands at 1 k-point): 23 s on 16 vCPUs (AMD EPYC).", "Our DFT code, r²SCAN single point with band energies (9 atoms, 108 k-points, bands at 4 k-points): 10 s on 4 vCPUs (AMD EPYC).", "Our DFT code, r²SCAN DFPT Γ-point phonons, permittivity and Born charges with their ground state (9 atoms, 49 k-points, further k-points of its own for the field's response): 23 s on 16 vCPUs (AMD EPYC).", "pydefect, finite-size charge corrections, 6 runs: 2 to 4 s each on 4 vCPUs, summing to 16 s.", "Its runs, timed or not, include those on the perfect crystal, and the semilocal search for the defect's structures."]}}